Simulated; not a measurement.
{"formula": "Sc2Zn5Al", "space_group": "Amm2", "property": "optical response and colour of a metal", "method": {"name": "r²SCAN", "program": "dft", "known_error": "In our tests on 21 metals, its reflectance near 633 nm missed the measured one by 4 percentage points in the median, but by 19 to 28 in copper, TiN and AuAl₂, and in an earlier test by 38 in VN."}, "notes": ["The spectrum is that of independent particles, without local fields or spin–orbit coupling. The free electrons' damping isn't calculated, but taken as 0.1 eV. The transitions between bands are smeared by 0.1 eV, and their lifetimes, which would smooth peaks and dips, are left out.", "A reflectance is a flat surface's at normal incidence, and the colour is that of its mirror reflection in daylight. They and ε are means over polarisations. The film is free-standing and has that mean ε, and the sunlight is AM1.5G. The sphere is far smaller than the wavelength, and a value for a range is a mean over photon energy.", "The lowest plasmon is taken as the first energy at which ε₁ rises through zero with an ε₂ under 2, or under 5 if that zero is sharp. The strongest peak of energy loss can lie far higher. Over 8 eV ε₁ often grazes zero, so the plasmon can be many eV wide, and another zero could have counted. Its energy hasn't been tested against measurement."], "structure": {"cell": {"a": 4.344, "b": 6.116, "c": 9.805}, "sites": [["Sc", "2a", 0, 0, 0], ["Sc", "2b", 0.5, 0, 0.2903], ["Zn", "2a", 0, 0, 0.4751], ["Zn", "4d", 0, 0.2196, 0.735], ["Zn", "4e", 0.5, 0.2167, 0.5538], ["Al", "2b", 0.5, 0, 0.8103]], "relaxed_in": "r²SCAN", "starting_structure": "a calculated one from the Open Quantum Materials Database"}, "values": {"unscreened_plasma_energy_of_free_electrons_eV": 4.63, "least_unscreened_plasma_energy_over_polarisations_eV": 3.85, "polarisation_of_plasmon_and_onset": "along c", "lowest_plasmon_eV": 14.06, "interband_onset_eV": null, "reflectance_percent": {"450 nm": 55, "550 nm": 58, "633 nm": 63, "650 nm": 63}, "permittivity_at_633_nm": {"ε1": -8.6, "ε2": 18}, "interband_ε2": {"0.5 eV": 74, "0.75 eV": 43, "1 eV": 36, "1.25 eV": 36, "1.5 eV": 29, "2 eV": 17, "3 eV": 12, "5 eV": 10}, "plasmonic_quality_−ε1/ε2_at_633_nm": 0.47, "colour_CIELAB": {"L*": 81, "a*": 3, "b*": 4, "C*": 5}, "sunlight_absorbed_by_an_opaque_piece_percent": 37, "daylight_through_a_10_nm_film_percent": 28, "width_of_hyperbolic_range_eV": 0.0, "absorption_of_a_small_sphere_in_water_um2_per_um3": {"400 to 700 nm": 17, "700 to 1350 nm": 4.7}, "mean_interband_ε2_from_800_to_2500_nm": 40}, "ground_state": {"method": "r²SCAN", "program": "dft", "energy_above_hull_meV_per_atom": 37, "magnetic_order": "none"}, "notes_on_the_results": {"notes": ["The free electrons' plasma energy is 4.63 eV (4.9 along a, 3.9 along b and 5.0 along c). The plasmon is given for light polarised along c, where the crystal conducts best. That polarisation's ε₁ first rises through zero at 3.31 eV, but with an ε₂ of 8.2 that is too damped to count as a plasmon. The lowest zero that is sharp, or has little loss, is the plasmon at 14.06 eV.", "Up to 8 eV, the mean ε₂ of the transitions between bands has a local peak of 13 at 4.3 eV. For light polarised along c, the ε₂ of the transitions between bands is already over 1 at 0.3 eV, the lowest energy that is looked at, so no onset is given. A clear window, in which it stays under 1 just above the plasmon, is looked for only where the plasmon lies under 5 eV.", "At 633 nm, by axis, ε is 1.3 + 17i along a, −11 + 19i along b and −16 + 18i along c. Depending on the polarisation, it reflects 50% along a, 66% along b and 73% along c, a contrast of 23 points.", "The absorption of a small sphere of it in water has no strong, clear peak between 0.5 and 5 eV, but rises to 53 μm² per μm³ by 5 eV. The sphere's plasmon needs ε₁ near −3.5 and a small ε₂.", "From 1.78 eV to 2.70 eV, ε₁ is negative for one polarisation and positive for another, and that is the widest of several such stretches. But to count as hyperbolic it has to be larger in size than ε₂ in both, and no such range is 0.05 eV wide. Within that stretch it comes nearest at 2.48 eV, where ε is 6.1 + 19i along a, −4.4 + 14i along b and −5.6 + 10i along c."]}, "run_times": {"this_property": ["r²SCAN single point with independent-particle optics (8 atoms, 420 k-points, 210-point k-mesh for the optics, 95 bands, k·p interpolation between the k-points): 53 s on 4 vCPUs (AMD EPYC)."]}}